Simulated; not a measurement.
{"formula": "C17H14Cl2O4", "space_group": "P-1", "property": "band gap", "method": {"name": "HSE06, without phonons or spin–orbit coupling, but for the values that name the coupling", "program": "dft", "known_error": "In our tests on crystals of molecules or rare-gas atoms, HSE06's gap was 2 to 4.6 eV narrower than our G₀W₀'s and 3.8 narrower than one measured band gap, though 0.3 above one edge of absorption."}, "notes": ["HSE06's band edges were sought on its k-mesh, at points where the ground state's bands lie at or near their edges, and where its own levels pointed to a narrower gap. So a place that symmetry doesn't fix is usually taken from those bands, and is only rough.", "Coordinates of k are in the reciprocal axes of the conventional cell."], "values": {"band_gap_eV": 5.0, "gap_type": "indirect", "valence_top_at": "zone-boundary point k = (0.5, 0, −0.5)", "conduction_bottom_at": "near k = (0.13, 0.27, 0.18)", "least_direct_gap_eV": 5.04, "least_direct_gap_at": "near k = (0.2, 0.13, 0.2)", "band_gap_with_spin_orbit_eV": 5.0}, "structure": {"cell": {"a": 8.158, "b": 8.243, "c": 11.901, "alpha": 96.17, "beta": 105.11, "gamma": 95.36}, "sites": [["C", "2i", 0.0209, 0.2904, 0.3509], ["C", "2i", 0.0356, 0.458, 0.347], ["C", "2i", 0.1227, 0.8358, 0.5289], ["C", "2i", 0.1413, 0.1943, 0.3288], ["C", "2i", 0.1582, 0.0864, 0.9469], ["C", "2i", 0.1761, 0.53, 0.3168], ["C", "2i", 0.1903, 0.6849, 0.9854], ["C", "2i", 0.2509, 0.5833, 0.0686], ["C", "2i", 0.2663, 0.8462, 0.0039], ["C", "2i", 0.281, 0.2692, 0.299], ["C", "2i", 0.2992, 0.4367, 0.2904], ["C", "2i", 0.3848, 0.6412, 0.1695], ["C", "2i", 0.4001, 0.9079, 0.1016], ["C", "2i", 0.4212, 0.3906, 0.6299], ["C", "2i", 0.4501, 0.5222, 0.2563], ["C", "2i", 0.4581, 0.8043, 0.1844], ["C", "2i", 0.4582, 0.5993, 0.805], ["H", "2i", 0.0621, 0.4709, 0.635], ["H", "2i", 0.0861, 0.6409, 0.9075], ["H", "2i", 0.1243, 0.0633, 0.3321], ["H", "2i", 0.1879, 0.6607, 0.3108], ["H", "2i", 0.1922, 0.4564, 0.0548], ["H", "2i", 0.3075, 0.329, 0.6471], ["H", "2i", 0.3731, 0.1927, 0.2789], ["H", "2i", 0.3562, 0.5305, 0.8308], ["H", "2i", 0.3802, 0.4811, 0.5711], ["H", "2i", 0.3999, 0.6842, 0.7467], ["H", "2i", 0.4587, 0.0342, 0.1135], ["H", "2i", 0.4372, 0.1466, 0.7394], ["H", "2i", 0.4545, 0.3302, 0.1156], ["H", "2i", 0.4777, 0.2994, 0.5835], ["O", "2i", 0.0016, 0.8295, 0.4464], ["O", "2i", 0.1325, 0.7842, 0.6315], ["O", "2i", 0.1473, 0.1406, 0.0411], ["O", "2i", 0.2089, 0.9443, 0.9146], ["Cl", "2i", 0.1067, 0.1915, 0.8244], ["Cl", "2i", 0.3302, 0.9189, 0.5302]], "relaxed_in": "r²SCAN+rVV10", "starting_structure": "a measured one from the Crystallography Open Database"}, "ground_state": {"method": "r²SCAN+rVV10", "program": "dft", "energy_above_hull_meV_per_atom": 235, "band_gap_eV": 4.15, "magnetic_order": "none"}, "notes_on_the_results": {"notes": ["Spin–orbit coupling doesn't change the gap in r²SCAN on this structure, and so is taken not to change HSE06's."]}, "run_times": {"this_property": ["HSE06 single point with band energies (74 atoms, 12 k-points, bands at 8 k-points): 73 s on 32 vCPUs (Intel Xeon).", "r²SCAN single point, 2 runs (74 atoms): 6 s (12 k-points) and 52 s (72 k-points) on 16 vCPUs.", "r²SCAN single point with band energies, 2 runs (74 atoms, 12 k-points): 57 s (bands at 60 k-points) and 1.9 min (bands at 95 k-points) on 16 vCPUs (Intel Xeon).", "r²SCAN+SOC single point with band energies (74 atoms, 12 k-points, with a search for the band edges over many further k-points): 59 s on 16 vCPUs (Intel Xeon).", "Together these used 1.9 vCPU-hours.", "Of these, the runs added for a study of the band edges with spin–orbit coupling (methods run: r²SCAN, r²SCAN+SOC) used 78 vCPU-minutes.", "A calculation may also rest on runs that weren't added for it."]}}